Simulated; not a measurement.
{"formula": "FeRh6Ga5", "space_group": "Cmmm", "property": "Bader charges", "method": {"name": "r²SCAN, with Bader's analysis of the density", "program": "our DFT code", "known_error": "In our tests on over 100 crystals, our DFT code's and VASP's mean charges of an element differed by 0.01 e in the median, and by about 0.3 e at most, in perchlorates, where our DFT code's match a calculation with all the electrons."}, "notes": ["A Bader charge is not an oxidation state: in a salt it's usually smaller, and in an alloy it also counts how the atoms share the space.", "Our own script averages the atoms' charges, and gives any maximum of the density on a bond between two like atoms of a non-metal or metalloid to those atoms.", "Electrons between the atoms, as in an electride, count as an atom's unless the density has a maximum there.", "The remaining notes are on the crystal's structure and ground state.", "r²SCAN can give a metal moments that are too large, or that the real one lacks, and can choose the wrong order."], "values": {"mean_charges_e": {"Fe": 0.75, "Rh": -0.67, "Ga": 0.65}, "mean_basin_volumes_Å3": {"Fe": 10.1, "Rh": 16.3, "Ga": 10.8}}, "structure": {"cell": {"a": 4.239, "b": 12.746, "c": 5.985}, "sites": [["Fe", "2a", 0, 0, 0], ["Rh", "4l", 0, 0.5, 0.2529], ["Rh", "8n", 0, 0.1679, 0.2506], ["Ga", "2d", 0, 0, 0.5], ["Ga", "4i", 0, 0.337, 0], ["Ga", "4j", 0, 0.3334, 0.5]], "relaxed_in": "r²SCAN", "starting_structure": "a calculated one from the Alexandria database"}, "ground_state": {"method": "r²SCAN", "program": "our DFT code", "energy_above_hull_meV_per_atom": 0, "magnetic_order": "antiferromagnetic"}, "run_times": {"this_property": ["Our DFT code, r²SCAN single point with Bader charges (24 atoms, 270 k-points, spin-polarised): 53 s on 16 vCPUs (AMD EPYC)."]}}